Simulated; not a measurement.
{"formula": "ZrPdP", "space_group": "Pnma", "property": "Bader charges", "method": {"name": "r²SCAN, with Bader's analysis of the density", "program": "our DFT code", "known_error": "In our tests on over 100 crystals, our DFT code's and VASP's mean charges of an element differed by 0.01 e in the median, and by about 0.3 e at most, in perchlorates, where our DFT code's match a calculation with all the electrons."}, "notes": ["A Bader charge is not an oxidation state: in a salt it's usually smaller, and in an alloy it also counts how the atoms share the space.", "Our own script averages the atoms' charges, and gives any maximum of the density on a bond between two like atoms of a non-metal or metalloid to those atoms.", "Electrons between the atoms, as in an electride, count as an atom's unless the density has a maximum there."], "structure": {"cell": {"a": 6.59, "b": 3.823, "c": 7.581}, "sites": [["Zr", "4c", 0.032, 0.25, 0.1782], ["Pd", "4c", 0.1526, 0.25, 0.5594], ["P", "4c", 0.26, 0.25, 0.8725]], "relaxed_in": "r²SCAN", "starting_structure": "a calculated one from the Alexandria database"}, "values": {"mean_charges_e": {"Zr": 1.6, "Pd": -0.49, "P": -1.11}, "mean_basin_volumes_Å3": {"Zr": 13.8, "Pd": 16.6, "P": 17.4}}, "ground_state": {"method": "r²SCAN", "program": "our DFT code", "energy_above_hull_meV_per_atom": 27, "magnetic_order": "none"}, "run_times": {"this_property": ["Our DFT code, r²SCAN single point with Bader charges (12 atoms, 480 k-points): 14 s on 16 vCPUs (Intel Xeon)."]}}